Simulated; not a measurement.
{"formula": "NiRu3As6P2", "space_group": "P2/m", "property": "orbital make-up of the electronic states", "method": {"name": "r²SCAN, with Löwdin's projections of the states", "program": "our DFT code", "known_error": "In our tests on 61 crystals, our DFT code and VASP agreed within 0.05 eV on a centre and 1 point on a share nine times in ten, but another choice of orbitals often changes a share by 10 to 60% of itself, and typically moves a centre by 0.1 eV, or by 0.3 for an early metal's d and 0.7 for a metal's p."}, "notes": ["Our DFT code projects the states on free atoms' orbitals, made orthogonal by Löwdin's method, and our own script averages over energy, so counts and shares are approximate.", "A shell's centre is the mean energy of the middle 80% of its filled states, over all its element's atoms, and its marks are the means around their 10% and 90% points. Its count includes its share of the bonds, so a formally empty shell has one too.", "Energies are from the Fermi level, and states are counted down to −12 eV, or −17 for As 4s, As 4p and P 3p. A shell may have gaps between its marks, so its centre is a mean and needn't be a level. Weight in a distant band can pull a mark far out, and the centre too.", "Densities of states are of both spins, and are converged to about 5%, except beside narrow peaks and in dips. Those at the Fermi level are averaged over about 0.1 eV, so beside a steep edge they take in its tail.", "The rest of the states lies in shells that aren't named, such as most elements' outer s, or in no orbital, as between the atoms. Most metals' empty p shells aren't projected on, so their neighbours' counts and shares take in part of that weight."], "values": {"filled_shells": {"Ni 3d": {"electrons_per_atom": 8.8, "centre_eV": -3.1, "lower_mark_eV": -4.7, "upper_mark_eV": -1.9}, "Ru 4d": {"electrons_per_atom": 7.3, "centre_eV": -3.27, "lower_mark_eV": -6.1, "upper_mark_eV": -1.5}, "As 4s": {"electrons_per_atom": 1.7, "centre_eV": -11.72, "lower_mark_eV": -14.1, "upper_mark_eV": -6.4}, "As 4p": {"electrons_per_atom": 3.3, "centre_eV": -4.3, "lower_mark_eV": -8.4, "upper_mark_eV": -1.6}, "P 3p": {"electrons_per_atom": 3.3, "centre_eV": -4.43, "lower_mark_eV": -7.9, "upper_mark_eV": -1.8}}, "states_at_the_fermi_level_per_eV_per_atom": 0.39, "mean_states_per_eV_per_atom_in_ranges_from_the_fermi_level": {"−1.5 to 0 eV": 0.24, "−0.3 to 0 eV": 0.2, "0 to 0.3 eV": 0.45, "0 to 1.5 eV": 0.43}, "shares_at_the_fermi_level_percent": {"Ru 4d": 40, "As 4p": 29, "Ni 3d": 13, "P 3p": 7, "As 4s": 7, "the rest": 3}, "states_at_the_fermi_level_per_eV_per_atom_of_its_element": {"Ni 3d": 0.61, "Ru 4d": 0.62, "As 4s": 0.052, "As 4p": 0.23, "P 3p": 0.16}}, "structure": {"cell": {"a": 5.29, "b": 3.014, "c": 12.111, "beta": 90.83}, "sites": [["Ni", "1a", 0, 0, 0], ["Ru", "1c", 0, 0, 0.5], ["Ru", "2n", 0.4829, 0.5, 0.7503], ["As", "2m", 0.1637, 0, 0.1863], ["As", "2n", 0.3154, 0.5, 0.9365], ["As", "2n", 0.3299, 0.5, 0.4323], ["P", "2m", 0.1724, 0, 0.6829]], "relaxed_in": "r²SCAN", "starting_structure": "a calculated one, made by putting other elements into a structure from the Materials Project or the Crystallography Open Database and relaxing it with the learned potential PET-OMat"}, "ground_state": {"method": "r²SCAN", "program": "our DFT code", "energy_above_hull_meV_per_atom": 38, "magnetic_order": "none"}, "notes_on_the_results": {"notes": ["Within 1.5 eV of the Fermi level the density of states, per eV and atom and averaged over about 0.1 eV, is highest (1.08) at the lower end of that range. Within 1.5 eV of the Fermi level it is lowest (0.051) at −0.40 eV."]}, "run_times": {"this_property": ["Our DFT code, r²SCAN single point with density of states (12 atoms, 252 k-points, 1,716-point k-mesh for the density of states): 49 s on 16 vCPUs (AMD EPYC)."]}}